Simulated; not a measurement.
{"series": "recombinative desorption, as the site changes (reaction: H* + H* → H₂(g); crystal: Si₀.₇₅Ge₀.₂₅; face: (001)-2×1; cover of the other sites: H; site's atoms: Si and Ge; strain: that of growth on Si)", "what_changes": "the site", "about": "These values are gathered from the members' own records, and the series may have further members that aren't given here. A pair of members is compared in the methods that have both. The methods disagree on it if two put it in opposite orders, each by more than any stated margin, and it's otherwise too close to tell if one is within that margin. Signs are counted likewise. A percentage is null where the mean size is within the margin. Agreement between methods doesn't show that they're right.", "quantities": [{"quantity": "the barrier from the lowest earlier minimum on the surface to the saddle, in eV", "methods_and_checks": [{"for": ["at neighbouring atoms of two dimers in one row (Si–H and Ge–H)"], "about": "Plane-wave PAW DFT on slabs in the DFT code, with no zero-point terms. A learned potential proposed the structures, r²SCAN+rVV10 converged them, and any other method is a single point on those. This sort of step missed our check against measurements. Against 6 measured barriers to the desorption of H₂ from Si, Ge and diamond, and of HCl and HBr from Ge, with zero-point terms added and the lowest of our mechanisms for each, r²SCAN+rVV10 was off by 0.33 eV on average (15% of their mean size), and too high in 4. On the same structures the error was 0.34 eV (15%) in HSE06-D3(BJ), 0.43 eV (19%) in rev-vdW-DF2, 0.49 eV (21%) in RPBE. Of 8 differences over 0.3 eV between those cases, r²SCAN+rVV10 had the right sign in 8, and was off by 0.63 eV (39%) on average. Most of the references rest on desorption peaks with an assumed prefactor, and are uncertain by about 15%. The largest misses, on diamond, are each for one mechanism. RPBE has no dispersion term, so can put a state that dispersion binds, as it does a large adsorbed molecule, far too high. The methods' agreement is therefore also counted without it."}, {"for": ["at the two atoms of one dimer (Si–H and Ge–H)"], "about": "Plane-wave PAW DFT on slabs in the DFT code, with no zero-point terms. A learned potential proposed the structures, r²SCAN+rVV10 converged them, and any other method is a single point on those. This sort of step missed our check against measurements. Against 6 measured barriers to the desorption of H₂ from Si, Ge and diamond, and of HCl and HBr from Ge, with zero-point terms added and the lowest of our mechanisms for each, r²SCAN+rVV10 was off by 0.33 eV on average (15% of their mean size), and too high in 4. On the same structures the error was 0.34 eV (15%) in HSE06-D3(BJ), 0.43 eV (19%) in rev-vdW-DF2, 0.49 eV (21%) in RPBE. Of 8 differences over 0.3 eV between those cases, r²SCAN+rVV10 had the right sign in 8, and was off by 0.63 eV (39%) on average. Most of the references rest on desorption peaks with an assumed prefactor, and are uncertain by about 15%. The largest misses, on diamond, are each for one mechanism. RPBE has no dispersion term, so can put a state that dispersion binds, as it does a large adsorbed molecule, far too high. The methods' agreement is therefore also counted without it. A value “on a cluster” is a hybrid's on the slab, corrected to the named method on a cluster that is cut from it, and so isn't independent of that hybrid's."}], "members": [{"member": "at neighbouring atoms of two dimers in one row (Si–H and Ge–H)", "r²SCAN+rVV10": 2.03, "HSE06-D3(BJ)": 2.03, "rev-vdW-DF2": 1.74, "RPBE": 1.78}, {"member": "at the two atoms of one dimer (Si–H and Ge–H)", "note": "Its own record lists a doubt.", "r²SCAN+rVV10": 2.27, "CCSD(T) on a cluster": 2.53, "HSE06-D3(BJ)": 2.27, "rev-vdW-DF2": 2.05, "RPBE": 2.07, "ωB97M-V": 2.53}], "agreement": {"margin": 0.03, "all methods but RPBE and CCSD(T) on a cluster": {"on_each_member's_sign": {"agree": 2, "disagree": 0}, "on_each_pair's_order": {"agree": 1, "disagree": 0}}, "all methods": {"on_each_member's_sign": {"agree": 2, "disagree": 0}, "on_each_pair's_order": {"agree": 1, "disagree": 0}}, "HSE06-D3(BJ) against r²SCAN+rVV10": {"on_each_member's_sign": {"agree": 2, "disagree": 0}, "on_each_pair's_order": {"agree": 1, "disagree": 0}, "mean_difference": 0.0, "mean_absolute_difference_as_percent_of_the_mean_size": 0.0, "mean_absolute_difference_in_changes_between_members_as_percent_of_their_mean_size": 0.0}, "rev-vdW-DF2 against r²SCAN+rVV10": {"on_each_member's_sign": {"agree": 2, "disagree": 0}, "on_each_pair's_order": {"agree": 1, "disagree": 0}, "mean_difference": -0.255, "mean_absolute_difference_as_percent_of_the_mean_size": 11.9, "mean_absolute_difference_in_changes_between_members_as_percent_of_their_mean_size": 29.2}, "RPBE against r²SCAN+rVV10": {"on_each_member's_sign": {"agree": 2, "disagree": 0}, "on_each_pair's_order": {"agree": 1, "disagree": 0}, "mean_difference": -0.225, "mean_absolute_difference_as_percent_of_the_mean_size": 10.5, "mean_absolute_difference_in_changes_between_members_as_percent_of_their_mean_size": 20.8}}}, {"quantity": "the largest rise on the whole way from the reactants to the products, any desorption included, in eV", "methods_and_checks": [{"for": ["at neighbouring atoms of two dimers in one row (Si–H and Ge–H)"], "about": "Plane-wave PAW DFT on slabs in the DFT code, with no zero-point terms. A learned potential proposed the structures, r²SCAN+rVV10 converged them, and any other method is a single point on those. This sort of step missed our check against measurements. Against 6 measured barriers to the desorption of H₂ from Si, Ge and diamond, and of HCl and HBr from Ge, with zero-point terms added and the lowest of our mechanisms for each, r²SCAN+rVV10 was off by 0.33 eV on average (15% of their mean size), and too high in 4. On the same structures the error was 0.34 eV (15%) in HSE06-D3(BJ), 0.43 eV (19%) in rev-vdW-DF2, 0.49 eV (21%) in RPBE. Of 8 differences over 0.3 eV between those cases, r²SCAN+rVV10 had the right sign in 8, and was off by 0.63 eV (39%) on average. Most of the references rest on desorption peaks with an assumed prefactor, and are uncertain by about 15%. The largest misses, on diamond, are each for one mechanism. RPBE has no dispersion term, so can put a state that dispersion binds, as it does a large adsorbed molecule, far too high. The methods' agreement is therefore also counted without it."}, {"for": ["at the two atoms of one dimer (Si–H and Ge–H)"], "about": "Plane-wave PAW DFT on slabs in the DFT code, with no zero-point terms. A learned potential proposed the structures, r²SCAN+rVV10 converged them, and any other method is a single point on those. This sort of step missed our check against measurements. Against 6 measured barriers to the desorption of H₂ from Si, Ge and diamond, and of HCl and HBr from Ge, with zero-point terms added and the lowest of our mechanisms for each, r²SCAN+rVV10 was off by 0.33 eV on average (15% of their mean size), and too high in 4. On the same structures the error was 0.34 eV (15%) in HSE06-D3(BJ), 0.43 eV (19%) in rev-vdW-DF2, 0.49 eV (21%) in RPBE. Of 8 differences over 0.3 eV between those cases, r²SCAN+rVV10 had the right sign in 8, and was off by 0.63 eV (39%) on average. Most of the references rest on desorption peaks with an assumed prefactor, and are uncertain by about 15%. The largest misses, on diamond, are each for one mechanism. RPBE has no dispersion term, so can put a state that dispersion binds, as it does a large adsorbed molecule, far too high. The methods' agreement is therefore also counted without it. A value “on a cluster” is a hybrid's on the slab, corrected to the named method on a cluster that is cut from it, and so isn't independent of that hybrid's."}], "members": [{"member": "at neighbouring atoms of two dimers in one row (Si–H and Ge–H)", "r²SCAN+rVV10": 2.05, "HSE06-D3(BJ)": 2.09, "rev-vdW-DF2": 1.91, "RPBE": 1.79}, {"member": "at the two atoms of one dimer (Si–H and Ge–H)", "note": "Its own record lists a doubt.", "r²SCAN+rVV10": 2.27, "CCSD(T) on a cluster": 2.53, "HSE06-D3(BJ)": 2.27, "rev-vdW-DF2": 2.05, "RPBE": 2.07, "ωB97M-V": 2.53}], "agreement": {"margin": 0.03, "all methods but RPBE and CCSD(T) on a cluster": {"on_each_member's_sign": {"agree": 2, "disagree": 0}, "on_each_pair's_order": {"agree": 1, "disagree": 0}}, "all methods": {"on_each_member's_sign": {"agree": 2, "disagree": 0}, "on_each_pair's_order": {"agree": 1, "disagree": 0}}, "HSE06-D3(BJ) against r²SCAN+rVV10": {"on_each_member's_sign": {"agree": 2, "disagree": 0}, "on_each_pair's_order": {"agree": 1, "disagree": 0}, "mean_difference": 0.02, "mean_absolute_difference_as_percent_of_the_mean_size": 0.9, "mean_absolute_difference_in_changes_between_members_as_percent_of_their_mean_size": 18.2}, "rev-vdW-DF2 against r²SCAN+rVV10": {"on_each_member's_sign": {"agree": 2, "disagree": 0}, "on_each_pair's_order": {"agree": 1, "disagree": 0}, "mean_difference": -0.18, "mean_absolute_difference_as_percent_of_the_mean_size": 8.3, "mean_absolute_difference_in_changes_between_members_as_percent_of_their_mean_size": 36.4}, "RPBE against r²SCAN+rVV10": {"on_each_member's_sign": {"agree": 2, "disagree": 0}, "on_each_pair's_order": {"agree": 1, "disagree": 0}, "mean_difference": -0.23, "mean_absolute_difference_as_percent_of_the_mean_size": 10.6, "mean_absolute_difference_in_changes_between_members_as_percent_of_their_mean_size": 27.3}}}, {"quantity": "the reaction energy, in eV", "methods_and_checks": [{"for": ["at neighbouring atoms of two dimers in one row (Si–H and Ge–H)"], "about": "Plane-wave PAW DFT on slabs in the DFT code, with no zero-point terms. A learned potential proposed the structures, r²SCAN+rVV10 converged them, and any other method is a single point on those. This sort of step missed our check against measurements. Against 6 measured barriers to the desorption of H₂ from Si, Ge and diamond, and of HCl and HBr from Ge, with zero-point terms added and the lowest of our mechanisms for each, r²SCAN+rVV10 was off by 0.33 eV on average (15% of their mean size), and too high in 4. On the same structures the error was 0.34 eV (15%) in HSE06-D3(BJ), 0.43 eV (19%) in rev-vdW-DF2, 0.49 eV (21%) in RPBE. Of 8 differences over 0.3 eV between those cases, r²SCAN+rVV10 had the right sign in 8, and was off by 0.63 eV (39%) on average. Most of the references rest on desorption peaks with an assumed prefactor, and are uncertain by about 15%. The largest misses, on diamond, are each for one mechanism. RPBE has no dispersion term, so can put a state that dispersion binds, as it does a large adsorbed molecule, far too high. The methods' agreement is therefore also counted without it."}, {"for": ["at the two atoms of one dimer (Si–H and Ge–H)"], "about": "Plane-wave PAW DFT on slabs in the DFT code, with no zero-point terms. A learned potential proposed the structures, r²SCAN+rVV10 converged them, and any other method is a single point on those. This sort of step missed our check against measurements. Against 6 measured barriers to the desorption of H₂ from Si, Ge and diamond, and of HCl and HBr from Ge, with zero-point terms added and the lowest of our mechanisms for each, r²SCAN+rVV10 was off by 0.33 eV on average (15% of their mean size), and too high in 4. On the same structures the error was 0.34 eV (15%) in HSE06-D3(BJ), 0.43 eV (19%) in rev-vdW-DF2, 0.49 eV (21%) in RPBE. Of 8 differences over 0.3 eV between those cases, r²SCAN+rVV10 had the right sign in 8, and was off by 0.63 eV (39%) on average. Most of the references rest on desorption peaks with an assumed prefactor, and are uncertain by about 15%. The largest misses, on diamond, are each for one mechanism. RPBE has no dispersion term, so can put a state that dispersion binds, as it does a large adsorbed molecule, far too high. The methods' agreement is therefore also counted without it. A value “on a cluster” is a hybrid's on the slab, corrected to the named method on a cluster that is cut from it, and so isn't independent of that hybrid's."}], "members": [{"member": "at neighbouring atoms of two dimers in one row (Si–H and Ge–H)", "r²SCAN+rVV10": 2.05, "HSE06-D3(BJ)": 2.09, "rev-vdW-DF2": 1.91, "RPBE": 1.77}, {"member": "at the two atoms of one dimer (Si–H and Ge–H)", "note": "Its own record lists a doubt.", "r²SCAN+rVV10": 1.8, "CCSD(T) on a cluster": 1.88, "HSE06-D3(BJ)": 1.79, "rev-vdW-DF2": 1.46, "RPBE": 1.33, "ωB97M-V": 1.96}], "agreement": {"margin": 0.03, "all methods but RPBE and CCSD(T) on a cluster": {"on_each_member's_sign": {"agree": 2, "disagree": 0}, "on_each_pair's_order": {"agree": 1, "disagree": 0}}, "all methods": {"on_each_member's_sign": {"agree": 2, "disagree": 0}, "on_each_pair's_order": {"agree": 1, "disagree": 0}}, "HSE06-D3(BJ) against r²SCAN+rVV10": {"on_each_member's_sign": {"agree": 2, "disagree": 0}, "on_each_pair's_order": {"agree": 1, "disagree": 0}, "mean_difference": 0.015, "mean_absolute_difference_as_percent_of_the_mean_size": 1.3, "mean_absolute_difference_in_changes_between_members_as_percent_of_their_mean_size": 20.0}, "rev-vdW-DF2 against r²SCAN+rVV10": {"on_each_member's_sign": {"agree": 2, "disagree": 0}, "on_each_pair's_order": {"agree": 1, "disagree": 0}, "mean_difference": -0.24, "mean_absolute_difference_as_percent_of_the_mean_size": 12.5, "mean_absolute_difference_in_changes_between_members_as_percent_of_their_mean_size": 80.0}, "RPBE against r²SCAN+rVV10": {"on_each_member's_sign": {"agree": 2, "disagree": 0}, "on_each_pair's_order": {"agree": 1, "disagree": 0}, "mean_difference": -0.375, "mean_absolute_difference_as_percent_of_the_mean_size": 19.5, "mean_absolute_difference_in_changes_between_members_as_percent_of_their_mean_size": 76.0}}}]}